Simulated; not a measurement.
{"formula": "K2TbTmO4", "space_group": "P2/m", "property": "refractive index and optical absorption", "method": {"name": "r²SCAN by independent particles, moved to HSE06's gap, without excitons, local fields, phonons or spin–orbit coupling", "program": "our DFT code", "known_error": "We have no test with 4f electrons held in the core, and in our tests on 54 other crystals with direct gaps over 1.2 eV, it missed the refractive index measured below the gap by 3% on average."}, "notes": ["The 4f electrons of Tb and Tm are held in the core, so every transition from or to them is missing, and the real crystal can absorb light below these onsets.", "The remaining notes are on the crystal's structure and ground state.", "Tb and Tm are calculated as trivalent, with their 4f electrons held in the core, so those moments and levels are left out. Their PAW files are pslibrary's, regenerated with an added f projector that was set by agreement with VASP.", "Tb's filled 4f level can really lie above the anions' bands, and narrow the gap greatly. Tm's empty 4f level may really lie below the conduction band, and narrow the gap.", "The gap in r²SCAN is usually too narrow, unless a real 4f level lies inside it."], "structure": {"cell": {"a": 5.945, "b": 3.431, "c": 6.497, "beta": 107.75}, "sites": [["K", "1a", 0, 0, 0], ["K", "1e", 0.5, 0.5, 0], ["Tb", "1f", 0, 0.5, 0.5], ["Tm", "1g", 0.5, 0, 0.5], ["O", "2m", 0.2342, 0, 0.6861], ["O", "2n", 0.277, 0.5, 0.3154]], "relaxed_in": "r²SCAN", "starting_structure": "a calculated one from the Alexandria database"}, "values": {"refractive_index_at_long_wavelengths": 1.8, "electronic_permittivity": 3.25, "refractive_index_at_589_nm": 1.83, "refractive_index_at_589_nm_by_polarisation": {"perpendicular to the ab plane": 1.78, "along b": 1.85, "along a": 1.85}, "birefringence_at_long_wavelengths": 0.071, "birefringence_at_589_nm": 0.076, "abbe_number": 43, "onset_of_direct_absorption_at_1_per_μm_eV": 5.74, "onset_above_band_gap_eV": 0.22, "onset_of_direct_absorption_at_10_per_μm_eV": 5.92, "direct_absorption_at_589_nm_per_μm": 0, "efficiency_of_an_ideal_solar_cell_0.5_μm_thick_by_direct_absorption_percent": 0.0}, "ground_state": {"method": "r²SCAN", "program": "our DFT code", "energy_above_hull_meV_per_atom": 4, "magnetic_order_without_4f_moments": "none"}, "notes_on_the_results": {"notes": ["Every transition is moved up by 1.05 eV, which makes the least direct gap 5.55 eV, as in HSE06. The band gap in HSE06 is 5.52 eV, and without phonons nothing is absorbed between the two.", "The transition across r²SCAN's least direct gap, at Γ, is weak: its Kane energy 2|p|²/m is 0.06 eV, as a mean over polarisations. That is summed over the 2 transitions within about 0.03 eV of the lowest. The first transition at that point whose mean Kane energy is 1 eV or more lies 0.25 eV higher.", "The polarisations' onsets lie close together: their spread, from where one reaches 1 per μm to where all do, is 0.03 eV.", "Up to 13 eV, the mean ε₂, smoothed by 0.1 eV, has peaks of 2.7 at 7.0 eV, 2.8 at 8.2 eV, 4.1 at 10.3 eV and 4.1 at 11.8 eV.", "The onsets share the error of HSE06's gap. In our tests on crystals other than halides to which it gave 4 to 6 eV, HSE06 missed 14 measured band gaps by 0.4 eV on average, nearly always too narrow, and 28 edges of absorption by as much, either way."]}, "run_times": {"this_property": ["Our DFT code, HSE06 single point with band energies (8 atoms, 48 k-points, bands at 5 k-points): 42 s on 16 vCPUs (Intel Xeon).", "Our DFT code, r²SCAN single point with independent-particle optics (8 atoms, 140 k-points, 70-point k-mesh for the optics, 69 bands, k·p interpolation between the k-points): 48 s on 4 vCPUs (Intel Xeon).", "Our DFT code, r²SCAN single point with independent-particle optics (8 atoms, 140 k-points, 1 k-point for the optics, 27 empty bands): 13 s on 4 vCPUs (Intel Xeon).", "Together these used 15 vCPU-minutes."]}}